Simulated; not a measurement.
{"formula": "Hf2NiAg3", "space_group": "P4mm", "property": "relaxed structure and formation energy", "method": {"name": "r²SCAN", "program": "dft", "known_error": "On alloys and other crystals with few anions or none in our tests, it missed measured formation enthalpies by 0.05 eV per atom and volumes by 1.5% on average. Its competing phases and elements may have used any of our builds. Put on one zero, their energies agreed within 0.13 meV per atom in nine of ten, but about one magnetic run in fifty ended in another state."}, "notes": ["A learned potential took the relaxation's first steps, and DFT finished it. No distortion of lower symmetry was looked for, except any that an order of spins or orbitals brings, so the crystal may be unstable against one.", "The values with spin–orbit coupling rest on a further run, with no atom moved and the spins started along c. All the others leave it out.", "The hull is built from a list of measured and predicted phases of these elements, in the same method. Most of those were relaxed by a learned potential and then loosely by DFT, which in a few left the potential's cell as it was.", "In our tests the cohesive energies of 22 transition metals missed by 0.4 eV per atom on average, and a compound carries its elements' errors in proportion.", "The states at the Fermi level are averaged over about 0.1 eV.", "A label such as Hf1 counts that element's sites, in the structure's order.", "The formation energy is relative to hcp Hf, ferromagnetic fcc Ni and fcc Ag.", "Our list of phases has no other structure of this formula, so none was compared.", "r²SCAN can give a metal moments that are too large, or that the real one lacks, and can choose the wrong order."], "caution": "Some of these results are doubtful; see the notes after them.", "structure": {"cell": {"a": 3.425, "c": 8.827}, "sites": [["Hf", "1a", 0, 0, 0], ["Hf", "1b", 0.5, 0.5, 0.4733], ["Ni", "1a", 0, 0, 0.3332], ["Ag", "1a", 0, 0, 0.6558], ["Ag", "1b", 0.5, 0.5, 0.1692], ["Ag", "1b", 0.5, 0.5, 0.8205]], "relaxed_in": "r²SCAN", "before_relaxation": {"source": "a guess, made by putting other elements into a known structure and scaling its cell", "space_group": "P4mm", "cell": {"a": 3.492, "c": 8.678}, "sites": [["Hf", "1a", 0, 0, 0], ["Hf", "1b", 0.5, 0.5, 0.4796], ["Ni", "1a", 0, 0, 0.3283], ["Ag", "1a", 0, 0, 0.6491], ["Ag", "1b", 0.5, 0.5, 0.1671], ["Ag", "1b", 0.5, 0.5, 0.8276]]}}, "values": {"formation_energy_eV_per_atom": -0.096, "energy_above_hull_meV_per_atom": 107, "cohesive_energy_eV_per_atom": 4.43, "band_gap_eV": 0.0, "states_at_fermi_level_per_eV_per_atom": 0.24, "unenhanced_sommerfeld_coefficient_mJ_per_K2_per_mol_of_atoms": 0.57, "density_g_per_cm3": 11.86, "volume_Å3_per_atom": 17.26, "magnetic_order": "antiferromagnetic", "kind_of_order_is_decided_in_this_method": false, "net_moment_μB_per_formula_unit": 0.0, "formation_energy_with_spin_orbit_eV_per_atom": -0.1, "band_gap_with_spin_orbit_eV": 0.0, "states_at_fermi_level_with_spin_orbit_per_eV_per_atom": 0.24, "dimensions_of_bonding": 3, "is_polar": true, "nearest_neighbours_Å": {"Hf–Ag": 2.68, "Hf–Ni": 2.72, "Ag–Ag": 2.82}, "neighbours": {"Hf1": "9 Ag (4 at 2.85, 4 at 2.89 and 1 at 3.04 Å), 1 Ni at 2.94 Å and 4 Hf at 3.42 Å", "Hf2": "6 Ag (1 at 2.68, 4 at 2.91 and 1 at 3.06 Å), 4 Ni at 2.72 Å and 4 Hf at 3.42 Å", "Ni": "5 Hf (4 at 2.72 and 1 at 2.94 Å) and 5 Ag (4 at 2.82 and 1 at 2.85 Å)", "Ag1": "4 Ag at 2.82 Å, 1 Ni at 2.85 Å and 5 Hf (4 at 2.91 and 1 at 3.04 Å)", "Ag2": "5 Hf (1 at 2.68 and 4 at 2.85 Å), 4 Ni at 2.82 Å and 1 Ag at 3.08 Å", "Ag3": "5 Ag (4 at 2.82 and 1 at 3.08 Å) and 5 Hf (4 at 2.89 and 1 at 3.06 Å)"}, "shortest_distances_of_other_pairs_Å": {"Ni–Ni": 3.42}, "lowest_mixture_of_other_formulas": [{"formula": "HfAg", "space_group": "P4/nmm", "share_of_atoms": 0.333, "formation_energy_eV_per_atom": -0.11, "structure_is_from": "the Materials Project"}, {"formula": "HfNi", "space_group": "Cmcm", "share_of_atoms": 0.333, "formation_energy_eV_per_atom": -0.5, "structure_is_from": "the Materials Project"}, {"formula": "Ag", "share_of_atoms": 0.333}], "energy_above_that_mixture_meV_per_atom": 107}, "notes_on_the_results": {"notes": ["The magnetic order is undecided, since the lowest states are too close to rank with confidence.", "Its electrons could fill whole bands, but these overlap the next by at least 1.81 eV."]}, "run_times": {"relaxation_and_ground_state": ["The learned potential PET-OMat, first guess at the structure, which DFT may not use (6 atoms): 9 s on 4 vCPUs (AMD EPYC).", "r²SCAN single point, 10 runs: from 8 s (6 atoms, 100 k-points, spin-polarised) to 77 s (12 atoms, 144 k-points, spin-polarised, light settings) on 4 vCPUs (AMD EPYC), summing to 5.9 min.", "r²SCAN single point (12 atoms, 400 k-points, spin-polarised): 21 s on 16 vCPUs (AMD EPYC).", "r²SCAN relaxation (6 atoms, 384 k-points, spin-polarised, 5 steps): 17 s on 16 vCPUs (AMD EPYC).", "r²SCAN single point with band energies (12 atoms, 400 k-points, bands at 126 k-points, spin-polarised): 50 s on 16 vCPUs (AMD EPYC).", "r²SCAN single point with density of states (12 atoms, 98 k-points, 784-point k-mesh for the density of states, spin-polarised): 22 s on 16 vCPUs (AMD EPYC).", "r²SCAN+SOC single point with density of states (12 atoms, 98 k-points, 784-point k-mesh for the density of states): 46 s on 16 vCPUs (AMD EPYC).", "Together these used 66 vCPU-minutes."]}}